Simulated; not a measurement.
{"material": "P2₁3 RhSi(100) on P-6m2 MoP(10-10)", "family": "joints between two conductors", "design": {"substrate": "MoP", "film": "RhSi", "fit": 1}, "method": "One abrupt interface between two stoichiometric slabs in vacuum, at 0 K, with the film strained to the substrate. Indices are on the axes of each space group's standard setting. Each crystal was relaxed beforehand in r²SCAN+rVV10 in VASP. The learned potential PET-MAD ranked its faces and endings, and with D3 chose the arrangement, and but for magnetic metals and some other magnets set the film's thinning and inner displacements and each slab's far face, which DFT holds as they are. r²SCAN+rVV10 in our DFT code (PAW, 480 eV, dipole correction) relaxed up to 6 Å on each side of the interface, and the same atoms of each slab alone, for up to three pairs of endings. The values are those of the pair with the highest work of separation less the cost of its two cuts, which is the potential's less what the bare slabs gain in DFT.", "check_against_measurements": {"summary": "The works were compared with published values for 30 pairs. The 6 pairs of solid elements, whose values rest on estimated surface energies, were 0.27 J/m² off (root mean square), but the 24 of a metal on a carbide, nitride or boride, mostly measured as liquid drops and then raised by 28% (the median by which the solid metals' calculated surface energies exceed their liquids' measured surface tensions), were 1.3 J/m² too high on average, and their differences hardly beat predicting none (1.15 against 1.26 J/m²). The work functions of 41 faces, nearly all of elements, were 0.31 eV off, and 0.11 eV too low on average. Works between other compounds, and the distance, are unchecked. About a fifth of the library was added after this comparison: most of its magnets, ordered alloys and semimetals, every crystal of over 24 atoms, and those with Pr, Nd or a noble gas.", "properties": {"work of separation": {"bar": "missed, with an error in a change of 1.18 J/m², against a bar of 0.45 and 1.44 for predicting no change", "least_change_taken_as_resolved": "1.45 J/m²"}, "contact potential": {"bar": "missed, with an error in a change of 0.41 eV, against a bar of 0.30 and 0.82 for predicting no change", "least_change_taken_as_resolved": "0.45 eV"}}}, "warnings": ["Nothing tests how far the two crystals would react in time, or whether this interface could be grown. Other faces, endings or oxygen contents can give very different values."], "substrate": {"formula": "MoP", "space_group": "P-6m2", "lattice_lengths_A": [3.229, 3.229, 3.18], "face": "(10-10)", "cells_in_the_ending": 1, "outer_planes_before_relaxing": "P, Mo at 0.9 Å, P at 2.8 Å", "on_the_relaxed_bare_face": "each element's outermost atom lies at a depth of 0.0 Å for P and 1.0 Å for Mo", "bare_work_function_eV": 5.42}, "film": {"formula": "RhSi", "space_group": "P2_13", "lattice_lengths_A": [4.678, 4.678, 4.678], "face": "(100)", "cells_in_the_ending": 1, "outer_planes_before_relaxing": "RhSi, RhSi at 0.9 Å, RhSi at 2.3 Å", "on_the_relaxed_bare_face": "each element's outermost atom lies at a depth of 0.0 Å for Rh and 0.0 Å for Si", "note": "The lattice lengths are the unstrained crystal's, and the bare levels the strained film's.", "bare_work_function_eV": 4.61}, "fit": "1 cell of RhSi(100) on 2 of MoP(10-10), with [001] along [1-213], in 20.5 Å² and 40 atoms; the film is strained by −2.4% and −3.9% in the plane and +4.7% along its normal", "values": {"work_of_separation_J_per_m2": 2.38, "shortest_distance_across_A": 2.24, "contact_potential_eV": -0.81}, "standard_errors": {}, "definitions": {"work_of_separation_J_per_m2": "The energy to part the interface into two relaxed slabs, with the film still strained.", "shortest_distance_across_A": "The shortest distance between an atom of the substrate and one of the film.", "contact_potential_eV": "The film's work function less the substrate's, on the bare faces that join."}, "search": ["the learned potential PET-MAD, with D3's dispersion, relaxed 32 placings, and has a work of separation of 2.85 J/m² for this one", "MoP ends, before relaxing and in one cell of its face, in P, Mo at 0.9 Å, P at 2.8 Å", "RhSi ends, before relaxing and in one cell of its face, in RhSi, RhSi at 0.9 Å, RhSi at 2.3 Å", "RhSi is chiral, and the search may have laid it in either hand"], "other_endings": [], "bonding": "shortest distance across 2.24 Å (Rh–P, the film's atom first); contacts within 1.17 times their covalent radii and 0.7 Å of both atoms' shortest: Rh–P 14.6 per nm² at 2.24–2.74 Å, Si–P 4.9 per nm² at 2.54 Å, Si–Mo 4.9 per nm² at 2.74 Å", "structure": {"cell_A": [[3.18, 3.229, 0.0], [-3.18, 3.229, 0.0], [0.0, 0.0, 38.4]], "symbols": "Mo P Mo P Mo P Mo P Mo P Mo P Mo P Mo P Mo P Mo P Rh Si Si Rh Rh Si Si Rh Rh Si Si Rh Rh Si Si Rh Rh Si Si Rh", "substrate_atoms": 20, "positions_from_the_learned_potential_A": [[-0.0, 3.23, 7.14], [-1.59, 4.84, 7.84], [-0.0, 1.61, 9.74], [-1.59, 3.23, 10.67], [0.0, 3.23, 12.54], [1.59, 1.61, 13.47], [-0.0, 1.61, 15.32], [-1.58, 3.24, 16.23], [-0.01, 6.43, 18.07], [1.5, 1.62, 19.17], [-0.0, 6.46, 7.14], [1.59, 4.84, 7.84], [-0.0, 4.84, 9.74], [1.59, 3.23, 10.67], [0.0, 6.46, 12.54], [-1.59, 1.61, 13.47], [0.01, 4.85, 15.32], [1.58, 3.22, 16.24], [-0.02, 3.29, 18.07], [-1.51, 1.63, 18.92], [1.11, 1.82, 31.25], [-1.06, 2.88, 31.26], [2.77, 3.41, 30.54], [0.57, 4.47, 30.37], [-0.42, 2.19, 28.9], [-1.42, 4.43, 28.94], [1.15, 3.82, 28.04], [0.2, 6.03, 27.98], [1.15, 1.85, 26.54], [-1.03, 2.82, 26.49], [2.77, 3.44, 25.64], [0.54, 4.45, 25.57], [-0.4, 2.19, 24.12], [-1.41, 4.45, 24.11], [1.15, 3.83, 23.22], [0.17, 6.05, 23.19], [1.15, 1.83, 21.63], [-1.01, 2.82, 21.79], [2.76, 3.52, 20.76], [0.54, 4.5, 20.86]], "relaxed_positions_A": [[-0.0, 3.23, 7.14], [-1.59, 4.84, 7.84], [-0.0, 1.61, 9.74], [-1.59, 3.23, 10.67], [0.0, 3.23, 12.54], [1.59, 1.61, 13.47], [-0.0, 1.6, 15.34], [-1.58, 3.24, 16.25], [-0.01, 6.46, 18.1], [1.51, 1.62, 19.23], [-0.0, 6.46, 7.14], [1.59, 4.84, 7.84], [-0.0, 4.84, 9.74], [1.59, 3.23, 10.67], [0.0, 6.46, 12.54], [-1.59, 1.61, 13.47], [0.0, 4.85, 15.32], [1.59, 3.22, 16.25], [-0.01, 3.3, 18.11], [-1.52, 1.65, 18.95], [1.11, 1.81, 31.33], [-1.06, 2.87, 31.35], [2.77, 3.4, 30.62], [0.57, 4.46, 30.45], [-0.42, 2.17, 28.98], [-1.42, 4.42, 29.02], [1.15, 3.81, 28.12], [0.2, 6.02, 28.06], [1.15, 1.84, 26.62], [-1.03, 2.81, 26.58], [2.76, 3.43, 25.7], [0.53, 4.44, 25.64], [-0.42, 2.18, 24.18], [-1.43, 4.44, 24.16], [1.14, 3.82, 23.27], [0.18, 6.05, 23.22], [1.14, 1.85, 21.68], [-1.02, 2.8, 21.8], [2.76, 3.52, 20.79], [0.51, 4.5, 20.84]], "largest_force_eV_per_A": 0.028}, "run_times": ["structure search with the learned potential PET-MAD and D3 (40 atoms): 91 s on 16 vCPUs (AMD EPYC).", "r²SCAN+rVV10 relaxation of a slab in our DFT code, 3 runs (20 to 40 atoms): 27 to 116 s each on 16 vCPUs (AMD EPYC, Intel Xeon).", "r²SCAN+rVV10 single point of a slab in our DFT code, 3 runs (20 to 40 atoms): 22 to 89 s each on 16 vCPUs (Intel Xeon)."]}